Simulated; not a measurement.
{"formula": "CaCdAsH", "space_group": "R-3m", "property": "band gap", "method": {"name": "HSE06, without phonons or spin–orbit coupling, but for the values that name the coupling", "program": "dft", "known_error": "In our tests on 150 semiconductors to which it gave 1 to 4 eV, HSE06 missed the measured gap by 0.3 eV on average, and was up to about 1 eV too narrow in ionic ones."}, "notes": ["In our tests on 16 gaps under 4 eV, HSE06 with the coupling was 0.2 eV narrower than measured on average, and it can be 1 eV narrower in an ionic crystal.", "Coordinates of k are in the reciprocal axes of the conventional cell."], "values": {"band_gap_eV": 1.65, "gap_type": "indirect", "valence_top_at": "Γ", "conduction_bottom_at": "zone-boundary point k = (0, 0.5, 1)", "least_direct_gap_eV": 1.93, "least_direct_gap_at": "zone-boundary point k = (0, 0, 1.5)", "band_gap_with_spin_orbit_eV": 1.56}, "structure": {"cell": {"a": 4.363, "c": 29.232}, "sites": [["Ca", "3a", 0, 0, 0], ["Ca", "3b", 0, 0, 0.5], ["Cd", "6c", 0, 0, 0.2446], ["As", "6c", 0, 0, 0.3938], ["H", "6c", 0, 0, 0.1797]], "relaxed_in": "r²SCAN", "starting_structure": "a calculated one from the Alexandria database"}, "ground_state": {"method": "r²SCAN", "program": "dft", "energy_above_hull_meV_per_atom": 8, "band_gap_eV": 1.3, "magnetic_order": "none"}, "notes_on_the_results": {"notes": ["The gap with spin–orbit coupling is HSE06's, less the 0.09 eV that the coupling takes from the gap in r²SCAN on this structure."]}, "run_times": {"this_property": ["HSE06 single point with band energies (8 atoms, 100 k-points, bands at 2 k-points): 19 s on 16 vCPUs (Intel Xeon).", "r²SCAN+SOC single point with band energies (8 atoms, 64 k-points, with a search for the band edges over many further k-points): 12 s on 16 vCPUs (Intel Xeon).", "Together these used 8.3 vCPU-minutes.", "Of these, the runs added for a study of the band edges with spin–orbit coupling (methods run: r²SCAN+SOC) used 3.2 vCPU-minutes.", "A calculation may also rest on runs that weren't added for it."]}}